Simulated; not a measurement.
{"formula": "C8H20Cl4N2Pb", "space_group": "P2_1/c", "property": "electric field gradients and quadrupole couplings", "method": {"name": "r²SCAN+rVV10", "program": "dft", "known_error": "In our tests on 74 crystals, 83 quadrupole couplings of various elements lay typically 10% from the measured ones, and within 25% four times in five, though small ones can be far off."}, "notes": ["The gradients are for atoms at rest. Vzz is the tensor's principal value of largest size. A coupling is the size of eQVzz/h, for the isotope's tabulated quadrupole moment Q (Stone, IAEA, INDC(NDS)-0833, 2021). A site's number counts its element's sites in the structure's order.", "Spin–orbit coupling is left out, which can move the gradients at and beside Pb. In our tests it moved some heavy elements' by next to nothing, and Bi's in Bi₂Se₃ by over half.", "We haven't compared a gradient at Pb with measurement, so the known error doesn't cover it.", "Our tests had no ²H, and no ¹⁴N in a molecule. Where water or a CH₃, NH₃ or NH₄ group turns, a measured coupling is an average, and can be far smaller.", "The remaining notes are on the crystal's structure and ground state.", "Without spin–orbit coupling, the gap in r²SCAN+rVV10 of a halide of Tl or Pb is typically about 10% too narrow.", "With spin–orbit coupling a gap in r²SCAN+rVV10 is usually too narrow, so it needn't be nearer the real one than the gap without."], "caution": "Some of these results are doubtful; see the notes after them.", "values": {"sites": {"N": {"Vzz_1e21_V_per_m2": 1.49, "asymmetry": 0.42, "isotope": "14N", "quadrupole_coupling_size_MHz": 0.734, "highest_NQR_line_MHz": 0.628}, "H1": {"Vzz_1e21_V_per_m2": 2.94, "asymmetry": 0.02, "isotope": "2H", "quadrupole_coupling_size_MHz": 0.203, "highest_NQR_line_MHz": 0.154}, "H2": {"Vzz_1e21_V_per_m2": 2.84, "asymmetry": 0.03, "isotope": "2H", "quadrupole_coupling_size_MHz": 0.196, "highest_NQR_line_MHz": 0.149}, "H3": {"Vzz_1e21_V_per_m2": 2.57, "asymmetry": 0.03, "isotope": "2H", "quadrupole_coupling_size_MHz": 0.178, "highest_NQR_line_MHz": 0.135}, "H4": {"Vzz_1e21_V_per_m2": 2.61, "asymmetry": 0.09, "isotope": "2H", "quadrupole_coupling_size_MHz": 0.18, "highest_NQR_line_MHz": 0.139}, "H5": {"Vzz_1e21_V_per_m2": 2.85, "asymmetry": 0.02, "isotope": "2H", "quadrupole_coupling_size_MHz": 0.197, "highest_NQR_line_MHz": 0.149}, "H6": {"Vzz_1e21_V_per_m2": 2.73, "asymmetry": 0.02, "isotope": "2H", "quadrupole_coupling_size_MHz": 0.189, "highest_NQR_line_MHz": 0.142}, "H7": {"Vzz_1e21_V_per_m2": 2.75, "asymmetry": 0.02, "isotope": "2H", "quadrupole_coupling_size_MHz": 0.19, "highest_NQR_line_MHz": 0.143}, "H8": {"Vzz_1e21_V_per_m2": 2.84, "asymmetry": 0.02, "isotope": "2H", "quadrupole_coupling_size_MHz": 0.196, "highest_NQR_line_MHz": 0.148}, "H9": {"Vzz_1e21_V_per_m2": 2.81, "asymmetry": 0.01, "isotope": "2H", "quadrupole_coupling_size_MHz": 0.195, "highest_NQR_line_MHz": 0.146}, "H10": {"Vzz_1e21_V_per_m2": 2.82, "asymmetry": 0.01, "isotope": "2H", "quadrupole_coupling_size_MHz": 0.195, "highest_NQR_line_MHz": 0.147}, "Pb": {"Vzz_1e21_V_per_m2": -10.7, "asymmetry": 0.11}, "C1": {"Vzz_1e21_V_per_m2": 3.75, "asymmetry": 0.16}, "C2": {"Vzz_1e21_V_per_m2": -0.89, "asymmetry": 0.83}, "C3": {"Vzz_1e21_V_per_m2": -0.75, "asymmetry": 0.75}, "C4": {"Vzz_1e21_V_per_m2": -0.79, "asymmetry": 0.45}, "Cl1": {"Vzz_1e21_V_per_m2": 6.79, "asymmetry": 0.47, "Vzz_axis": "at 81° to the line to its nearest atom, an H", "isotope": "35Cl", "quadrupole_coupling_size_MHz": 13.4, "highest_NQR_line_MHz": 6.95}, "Cl2": {"Vzz_1e21_V_per_m2": 3.24, "asymmetry": 0.81, "Vzz_axis": "at 86° to the line to its nearest atom, an H", "isotope": "35Cl", "quadrupole_coupling_size_MHz": 6.41, "highest_NQR_line_MHz": 3.54}}}, "structure": {"cell": {"a": 12.918, "b": 7.61, "c": 8.031, "beta": 107.19}, "sites": [["N", "4e", 0.1915, 0.0264, 0.5289], ["H", "4e", 0.1252, 0.5235, 0.059], ["H", "4e", 0.178, 0.0255, 0.3956], ["H", "4e", 0.2014, 0.157, 0.5683], ["H", "4e", 0.2682, 0.7165, 0.0946], ["H", "4e", 0.3298, 0.618, 0.4059], ["H", "4e", 0.3404, 0.1006, 0.8361], ["H", "4e", 0.3945, 0.1088, 0.5394], ["H", "4e", 0.4118, 0.6057, 0.9652], ["H", "4e", 0.481, 0.7075, 0.2789], ["H", "4e", 0.4739, 0.5117, 0.6758], ["Pb", "2a", 0, 0, 0], ["C", "4e", 0.2898, 0.5778, 0.1153], ["C", "4e", 0.3492, 0.5379, 0.307], ["C", "4e", 0.3933, 0.5314, 0.0687], ["C", "4e", 0.4562, 0.57, 0.2614], ["Cl", "4e", 0.0433, 0.6917, 0.2179], ["Cl", "4e", 0.2253, 0.0748, 0.1506]], "relaxed_in": "r²SCAN+rVV10", "starting_structure": "a measured one from the Crystallography Open Database"}, "ground_state": {"method": "r²SCAN+rVV10", "program": "dft", "energy_above_hull_meV_per_atom": 116, "magnetic_order": "none"}, "notes_on_the_results": {"notes": ["By Löwdin's projections, Cl1's p orbital along the axis of Vzz holds 1.74 electrons, and the two across it 1.92 each on average; Cl2's p orbital along the axis of Vzz holds 1.82 electrons, and the two across it 1.90 each on average. These counts move charge from anions to cations, so they compare only between sites with like neighbours, and to about 0.03 electron. In our tests an imbalance of under 0.2 electron followed the gradient poorly.", "Where the asymmetry is near 1, Vzz's sign and axis say little."]}, "run_times": {"this_property": ["r²SCAN+rVV10 single point with electric field gradients (70 atoms, 60 k-points): 23 s on 16 vCPUs (AMD EPYC).", "r²SCAN+rVV10 single point (70 atoms, 60 k-points): 36 s on 16 vCPUs (AMD EPYC).", "Together these used 16 vCPU-minutes."]}}